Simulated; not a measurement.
{"formula": "Cs3Re2NCl10", "space_group": "I4/mmm", "property": "refractive index and optical absorption", "method": {"name": "r²SCAN+rVV10 by independent particles, moved to HSE06's gap, without excitons, local fields, phonons or spin–orbit coupling", "program": "dft", "known_error": "We have no test on magnets, and in our tests on 54 other crystals with direct gaps over 1.2 eV, it missed the refractive index measured below the gap by 3% on average."}, "notes": ["In a magnet one shift for all transitions is crude, and those within an ion's own shell, which colour many such crystals, are missing. If p, d or f levels of Re form a band edge, spin–orbit coupling mixes them, which can brighten a weak or forbidden transition, though not one that parity forbids, and can shrink the spread between polarisations.", "Spin–orbit coupling, which is left out, may change the gap and this spectrum.", "The onsets share the error of HSE06's gap. In our one test on a magnet of a 4d or 5d metal HSE06's gap was about 2 eV wider than the measured one, and in 44 magnetic insulators of 3d metals it missed by 0.7 eV on average.", "The remaining notes are on the crystal's structure and ground state.", "Without a U, the gap in r²SCAN+rVV10 of a compound with moments on an open d shell can be several times too narrow.", "With spin–orbit coupling a gap in r²SCAN+rVV10 is usually too narrow, so it needn't be nearer the real one than the gap without.", "The magnetic orders were compared without spin–orbit coupling, which is strong on Re, and can change which is lowest.", "r²SCAN+rVV10 can choose the wrong magnetic order, or give one to a crystal that really has none."], "caution": "Some of these results are doubtful; see the notes after them.", "values": {"refractive_index_at_long_wavelengths": 1.95, "electronic_permittivity": 3.79, "refractive_index_at_589_nm": 2.07, "refractive_index_at_589_nm_by_polarisation": {"across c": 1.97, "along c": 2.24}, "birefringence_at_long_wavelengths": 0.189, "birefringence_at_589_nm": 0.282, "abbe_number": null, "onset_of_direct_absorption_at_1_per_μm_eV": 2.32, "onset_above_band_gap_eV": 0.17, "onset_of_direct_absorption_at_10_per_μm_eV": 3.45, "direct_absorption_at_589_nm_per_μm": 0, "efficiency_of_an_ideal_solar_cell_0.5_μm_thick_by_direct_absorption_percent": 6.9}, "structure": {"cell": {"a": 7.367, "c": 17.412}, "sites": [["Cs", "2a", 0, 0, 0], ["Cs", "4d", 0, 0.5, 0.25], ["Re", "4e", 0, 0, 0.3969], ["N", "2b", 0, 0, 0.5], ["Cl", "4e", 0, 0, 0.2551], ["Cl", "16m", 0.2258, 0.2258, 0.3893]], "relaxed_in": "r²SCAN+rVV10", "starting_structure": "a calculated one, made by putting other elements into a structure from the Materials Project or the Crystallography Open Database and relaxing it with the learned potential PET-OMat"}, "ground_state": {"method": "r²SCAN+rVV10", "program": "dft", "energy_above_hull_meV_per_atom": 14, "magnetic_order": "antiferromagnetic"}, "notes_on_the_results": {"notes": ["Every transition is moved up by 0.92 eV, which makes the least direct gap 2.18 eV, as in HSE06. The band gap in HSE06 is 2.15 eV, and without phonons nothing is absorbed between the two.", "The transition across r²SCAN+rVV10's least direct gap is forbidden or nearly so: its Kane energy 2|p|²/m is under 0.01 eV. The first transition at that point whose mean Kane energy is 1 eV or more lies 1.59 eV higher.", "Some polarisation reaches 1 per μm at 2.29 eV, and each has done so by 2.78 eV. But they don't all reach it at once until 3.33 eV. By axis, it is first reached at 2.34 eV across c and 2.29 eV along c.", "Up to 9 eV, the mean ε₂, smoothed by 0.1 eV, has 8 peaks, of which the lowest in energy and the most prominent are 0.21 at 2.4 eV, 7.4 at 3.9 eV, 3.0 at 6.7 eV and 4.2 at 8.2 eV.", "The mean index rises by 0.0788 from 656 to 486 nm, for an Abbe number of 13.5, which doesn't count, since the crystal absorbs at or near those wavelengths.", "Sunlight (AM1.5G) offers 11.6 mA/cm² above the band gap of 2.15 eV, of which a film 500 nm thick on a mirror, with no reflection at its front, absorbs 4.1. With only the radiative loss of a perfect absorber with that gap, a film's efficiency would be 6.9%.", "The order of its spins splits polarisations that the given structure makes alike, so the spread of the onsets is unsure, and the birefringence may owe something to that order.", "The remaining notes are on the crystal's structure and ground state.", "The ground state's band edges weren't searched for again with spin–orbit coupling, so its gap with that may be too wide."]}, "run_times": {"this_property": ["HSE06 single point with band energies (32 atoms, 8 k-points, bands at 4 k-points, spin-polarised): 56 s on 32 vCPUs (Intel Xeon).", "r²SCAN+rVV10 single point with independent-particle optics (32 atoms, 64 k-points, 317 bands, k·p interpolation between the k-points, spin-polarised): 89 s on 16 vCPUs (AMD EPYC).", "r²SCAN+rVV10 single point with independent-particle optics (32 atoms, 64 k-points, 1 k-point for the optics, 70 empty bands, spin-polarised): 52 s on 16 vCPUs (AMD EPYC).", "Together these used 67 vCPU-minutes."]}}